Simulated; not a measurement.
{"formula": "SrAu2SiTe4", "space_group": "I222", "property": "surface energy and band edges", "of": {"face": "(0 1 3)", "terminations": ["Te, with Sr at 0.56 Å, Te at 0.92 Å and Au at 1.42 Å beneath it as cut", "Te, with Te at 0.92 Å and Au at 1.42 Å beneath it as cut"]}, "method": {"name": "r²SCAN+rVV10 on a slab", "program": "dft"}, "notes": ["The cut isn't flat, but goes round some atoms.", "The slab's two sides differ, so its energy and stress are their means, and any pair of numbers is in the order of the terminations.", "The slab is bare and stoichiometric. A learned potential (PET-OMat) chose its cut.", "The values leave out spin–orbit coupling.", "The remaining notes are on the crystal's structure and ground state.", "The ground state's two gaps alone don't show whether spin–orbit coupling has inverted the bands.", "Without spin–orbit coupling, a narrow gap in r²SCAN+rVV10 of a compound of Sb, Te, Hg or Tl can be too wide as well as too narrow."], "caution": "Some of these results are doubtful; see the notes after them.", "values": {"mean_surface_energy_J_per_m2": null, "ionisation_energy_eV": null, "electron_affinity_eV": null}, "structure": {"cell": {"a": 7.181, "b": 8.289, "c": 8.372}, "sites": [["Sr", "2a", 0, 0, 0], ["Au", "4h", 0.5, 0.3236, 0], ["Si", "2d", 0, 0.5, 0], ["Te", "8k", 0.2019, 0.3261, 0.1796]], "relaxed_in": "r²SCAN+rVV10", "starting_structure": "a calculated one from the Alexandria database", "slab": {"atoms": 48, "thickness_A": 15.9, "surface_cell": {"a": 7.18, "b": 13.6, "gamma": 105.3}}}, "ground_state": {"method": "r²SCAN+rVV10", "program": "dft", "energy_above_hull_meV_per_atom": 60, "magnetic_order": "none"}, "notes_on_the_results": {"notes": ["As cut, the slab seems to have an electric field inside, from a polar cut or from charge that passes between its sides, and it wasn't relaxed. Another termination of this face needn't have one. Such a field tilts a slab's levels, and makes its energy depend on its thickness. So its figures are unreliable, and none is given as a value.", "The cut breaks 8.5 Sr–Te (3.42 to 3.72 Å) bonds per nm², besides 6.4 Au–Te (3.29 Å) contacts, for the two new faces together."], "on_the_method": {"known_error": "None applies, since it gives no value."}}, "run_times": {"this_property": ["The learned potential PET-OMat, first guess at the structure, which DFT may not use (8 atoms): 9 s on 4 vCPUs (Intel Xeon).", "The learned potential PET-OMat, screening and relaxations of candidate slabs, 3 runs (at most 128 atoms): from 77 s (1 face) to 3.6 min (12 faces) on 16 vCPUs, summing to 6.8 min.", "r²SCAN+rVV10 relaxation in a fixed cell, 4 runs (12 k-points, cell with vacuum): from 24 s (24 atoms, 5 steps) to 50 s (40 atoms, 6 steps) on 16 vCPUs (AMD EPYC), summing to 2.5 min.", "r²SCAN+rVV10 single point, 7 runs: from 26 s (24 atoms, 16 k-points, cell with vacuum) to 2.8 min (48 atoms, 32 k-points, cell with vacuum) on 16 vCPUs, summing to 6.6 min.", "r²SCAN+rVV10 single point, 5 runs: from 25 s (8 atoms, 144 k-points) to 58 s (8 atoms, 156 k-points) on 4 vCPUs, summing to 2.7 min.", "r²SCAN+rVV10 single point with band energies, 2 runs (40 atoms, 16 k-points, bands at 16 k-points, cell with vacuum): 65 to 67 s each on 16 vCPUs.", "r²SCAN+rVV10 single point with band energies, 2 runs (8 atoms, bands at 1 k-point): 19 s (4×4×4 k-mesh) and 26 s (96 k-points) on 4 vCPUs (Intel Xeon).", "HSE06 single point (8 atoms, 4×4×4 k-mesh): 23 s on 16 vCPUs (AMD EPYC).", "HSE06 single point with band energies (8 atoms, 4×4×4 k-mesh, bands at 4 k-points): 51 s on 16 vCPUs (AMD EPYC).", "HSE06 single point, 2 runs (24 atoms, 6 k-points, cell with vacuum): 56 to 71 s each on 16 vCPUs (AMD EPYC).", "Together these used 6.0 vCPU-hours.", "These runs were for 3 cuts of its faces together."]}}